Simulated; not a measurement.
{"formula": "Y4C7", "space_group": "P2_1/c", "property": "point defect", "of": {"defect": "C vacancy", "site": ["C", "2a", 0, 0, 0]}, "method": {"name": "HSE06 supercell at one k-point, with the atoms relaxed from where r²SCAN left them after a search in PBEsol, and corrected for its size, with r²SCAN's changes of energy in a larger supercell of 220 atoms", "program": "VASP 6.6.1, with our DFT code for the band gap and the permittivities, our DFT code for the step to the valence-band top and the gap's change on relaxing, and pydefect 0.10.1 for the correction", "known_error": "This sort of defect wasn't checked systematically, but donors' levels deeper than 0.1 eV were 0.3 eV from measured ones on average, and anion vacancies' 0.5 eV; those tests had no larger supercell, no relaxation in the hybrid and no host whose gap r²SCAN closes. Any check of this hybrid's levels against measurement, here or in the notes, used r²SCAN's step from the supercell's highest filled level to the valence-band top. None was repeated with the hybrid's own step, which is used here. That step is calculated in our DFT code, and is taken to be the same in VASP."}, "notes": ["A shallow level's depth isn't the hybrid's own, since the model takes its mass and permittivity from the study in r²SCAN."], "caution": "Some of these results are doubtful; see the notes after them.", "values": {"host_band_gap_eV": 0.33, "stable_charges": [3, 2, 1, 0], "transition_levels": [{"charges": "+3/+2", "above_valence_band_eV": 0.01, "below_conduction_band_eV": 0.33}, {"charges": "+2/+1", "above_valence_band_eV": 0.33, "below_conduction_band_eV": 0.0, "kind": "shallow donor"}, {"charges": "+1/0", "above_valence_band_eV": 0.33, "below_conduction_band_eV": 0.0, "kind": "shallow donor"}]}, "structure": {"cell": {"a": 3.712, "b": 13.71, "c": 6.471, "beta": 104.61}, "sites": [["Y", "4e", 0.0542, 0.1632, 0.1605], ["Y", "4e", 0.3675, 0.0553, 0.7397], ["C", "2a", 0, 0, 0], ["C", "4e", 0.2667, 0.6049, 0.0495], ["C", "4e", 0.3805, 0.6964, 0.0472], ["C", "4e", 0.4674, 0.2162, 0.9237]], "relaxed_in": "r²SCAN", "starting_structure": "a calculated one from the Materials Project"}, "ground_state": {"method": "r²SCAN", "program": "our DFT code", "energy_above_hull_meV_per_atom": 0, "magnetic_order": "none"}, "notes_on_the_results": {"notes": ["Charges from +4 to −2 were calculated, in a supercell of 110 atoms whose images lie 11.0 Å apart. There, at one mean-value k-point, away from Γ, VASP relaxed 34 defect structures with PBEsol, and then, with r²SCAN, the best at each charge that the defect held. A relaxation stops, often at its first step in the second functional, once it is predicted to gain under 4 meV more in the first or 8 meV in the second, and that gain is counted. One that runs out of steps may have up to 50 meV left. The size correction (after Kumagai and Oba) uses a static permittivity of 25 to 53 by axis, from our DFT code's perturbation theory with r²SCAN. That functional gives this crystal next to no gap, so the permittivity is a rough one, from a coarse k-mesh that avoids the points of high symmetry. Each of three sites of C had its own search through the charges. The numbers here are for the site C1, on which the defect costs least in r²SCAN, to within 0.1 eV, in mid-gap. Of the four sites that C has, only three were calculated.", "VASP then relaxed the perfect cell and four of the defect's structures in HSE06, on the same lattice. The perfect cell's atoms moved by up to 0.02 Å, which gained 0.07 eV, and the defect's structures were given the same moves beforehand. The valence-band top is the perfect cell's highest level, moved by HSE06's own step from its k-point to the true top. The gap of 0.33 eV is HSE06's by our DFT code on r²SCAN's structure, plus the 0.03 eV by which relaxing widened it in the crystal's own cell. The step from the perfect cell's highest filled level to the valence-band top is 0.50 eV, by two HSE06 runs in our DFT code: the relaxed perfect supercell at its one k-point, and the crystal's own cell on a k-mesh, with its atoms given that part of the supercell's moves which keeps the crystal's symmetry. Having only one k-point shifts that level, usually downwards through the exact exchange, and counting the step from it cancels that error.", "With r²SCAN, VASP also relaxed the states that are stable or nearly so in a larger supercell, of 220 atoms whose images lie 14.8 Å apart, and corrected them likewise. That changed their energies by −0.09 eV at +3 and −0.04 eV at +2. HSE06 wasn't run in that cell, and its energies at those charges are given the same changes.", "As the Fermi level rises through the gap, the defect's charge goes from +3 to +2, then +1, then 0. (+3/+2) lies 0.01 eV above the valence-band top and 0.33 eV below the conduction-band bottom. (+2/+1) is shallow: no deeper state of its electron was found, and a hydrogen-like model with a calculated band mass of 0.24 free-electron masses binds it by under 0.01 eV. (+1/0) is shallow: no deeper state of its electron was found, and a hydrogen-like model with a calculated band mass of 0.24 free-electron masses binds it by under 0.01 eV. No negative state was found to be stable in the gap.", "Counting from the valence-band top, the study from r²SCAN's energies, in HSE06's gap of 0.30 eV on r²SCAN's structure, has (+3/+2) at 0.03 eV; (+2/+1) shallow, under 0.01 eV from the conduction-band bottom by a hydrogen-like model; (+1/0) shallow, under 0.01 eV from the conduction-band bottom by a hydrogen-like model.", "At a charge of +2, its 6 nearest Y (at first 2.44 to 2.63 Å away) move about 0.2 Å outwards. At a charge of +3, with one unpaired electron and 72% of the atoms' spin on six Y, its 6 nearest Y (at first 2.44 to 2.63 Å away) move about 0.25 Å outwards.", "In HSE06 some of the charge is in a band at a charge of +1, so that state is left out.", "The defect's own relaxation in HSE06 gained 0.08 eV at +4, 0.09 eV at +3 and 0.03 eV at +2.", "That near the valence-band top, and at so high a charge, (+3/+2) may not lie in the gap at all, given the error of the correction for the cell's size. No search was made for a distortion that traps its electron on the host's atoms, and one so light is taken to stay free.", "The levels on the other sites are only for information, and are from r²SCAN's energies in the first supercell, counted from HSE06's valence-band top. On C4 it costs 0.40 eV more in mid-gap, and has (+2/+1) shallow, under 0.01 eV from the conduction-band bottom by a hydrogen-like model; (+1/0) shallow, under 0.01 eV from the conduction-band bottom by a hydrogen-like model. On C3 it costs 0.41 eV more in mid-gap, and has (+2/+1) shallow, under 0.01 eV from the conduction-band bottom by a hydrogen-like model; (+1/0) shallow, under 0.01 eV from the conduction-band bottom by a hydrogen-like model.", "These further numbers aren't settled. A state at a charge of +1 isn't counted, since some of the charge is in a band. If it is counted, then by HSE06's own states, at +4, +3, +2 and +1, (+2/+1) lies 0.31 eV inside the conduction band. The energy of so spread an electron depends on the cell. At its one k-point, the perfect crystal's lowest empty level lies 0.68 eV above the conduction-band bottom, and the electron gains up to 0.08 eV by exchange with itself.", "With so narrow a gap in r²SCAN the bands are far from parabolic, so the band mass is rough, and so is a shallow level's depth. An element's sites are numbered in the order in which the structure lists them.", "Another form of this crystal is 4 meV per atom lower, so this one may be unstable to a distortion that this supercell can't hold.", "The remaining notes are on the crystal's structure and ground state.", "The ground state's bands, in r²SCAN, touch or overlap only slightly, and that functional can close a real gap."]}, "run_times": {"this_property": ["Our DFT code, r²SCAN single point (22 atoms, 30 k-points): 10 s on 4 vCPUs (AMD EPYC).", "Our DFT code, r²SCAN single point (22 atoms, 120 k-points): 8 s on 16 vCPUs (AMD EPYC).", "Our DFT code, r²SCAN single point with band energies, 3 runs (22 atoms): from 8 s (72 k-points, bands at 4 k-points) to 21 s (80 k-points, bands at 149 k-points) on 16 vCPUs (AMD EPYC), summing to 39 s.", "Our DFT code, HSE06 single point with band energies, 2 runs (22 atoms, 56 k-points): 4.2 min (bands at 5 k-points) and 4.7 min (bands at 3 k-points) on 16 vCPUs (AMD EPYC).", "Our DFT code, r²SCAN DFPT permittivity and Born charges with their ground state (22 atoms, 24 k-points): 1.9 min on 16 vCPUs (AMD EPYC).", "Our DFT code, r²SCAN DFPT Γ-point phonons with their ground state (22 atoms, 24 k-points): 13 min on 16 vCPUs (AMD EPYC).", "pydefect, finite-size charge corrections, 41 runs: 2 to 4 s each on 4 vCPUs, summing to 99 s.", "Our DFT code, HSE06 single point of the perfect supercell for the step to the valence-band top (110 atoms, 1 k-point): 83 s on 16 vCPUs (Intel Xeon).", "Our DFT code, HSE06 single point with band edges, on the relaxed atoms, for the step to the valence-band top (22 atoms, 56 k-points): 80 s on 16 vCPUs (Intel Xeon).", "Our DFT code, HSE06 single point with band edges for the step to the valence-band top (22 atoms, 56 k-points): 16 s on 16 vCPUs (Intel Xeon).", "Its runs, timed or not, include those on the perfect crystal, and the semilocal search for the defect's structures."]}}